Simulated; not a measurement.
{"formula": "Na3TlPa2Se6", "space_group": "C2/m", "property": "magnetic ground state among collinear orders", "method": {"name": "r²SCAN+rVV10", "program": "dft", "known_error": "On compounds of Ce, Yb and the actinides in our tests, it told rightly whether a magnet has a net moment or is an antiferromagnet in 29 of 41, and gave moments to 30 of 43 that have no magnetic order. Its competing phases and elements may have used any of our builds. Put on one zero, their energies agreed within 0.13 meV per atom in nine of ten, but about one magnetic run in fifty ended in another state."}, "notes": ["The moments are spins alone, and a site's is that within a sphere whose radius is about 0.4 of its atom's shortest bond.", "The values with spin–orbit coupling rest on a further run, with no atom moved and the spins started along c. All the others leave it out.", "Few compounds of Pa have been made, so a missing competing phase is likelier than usual.", "A partly filled 5f shell has several states in r²SCAN, and a calculation can end in one that is up to 0.1 eV per atom above the lowest, with another gap and another ranking of the magnetic orders.", "The moments on protactinium are the spins alone, without the orbital moment, which opposes the spin and is usually as large or larger. The real moments on protactinium, and their order, may be quite different, or they may vanish.", "The fillings of the 5f orbitals in these states weren't compared, so some of the difference between them may not be a coupling of the spins.", "r²SCAN puts the filled 5f levels of protactinium too high and the empty ones too low, so the real gap may be much wider than r²SCAN's.", "With spin–orbit coupling a gap in r²SCAN+rVV10 is usually too narrow, so it needn't be nearer the real one than the gap without."], "caution": "Some of these results are doubtful; see the notes after them.", "values": {"magnetic_order": "antiferromagnetic", "kind_of_order_is_decided_in_this_method": true, "net_moment_μB_per_formula_unit": 0.0, "site_moments_μB": {"Pa": [0.94, -0.94]}, "with_spin_orbit": {"sizes_of_spin_moments_μB": {"Pa": 0.85}}, "without_it_on_the_same_k_points": {"sizes_of_spin_moments_μB": {"Pa": 0.94}}, "list_of_orders": [{"order": "the ground state's order (spins opposed in all of the Pa–Pa pairs at 4.14 Å, half at 4.38 Å, none at 7.12 Å and half at 7.37 Å)", "energy_meV_per_magnetic_atom": -45}, {"order": "spins opposed in all of the Pa–Pa pairs at 4.14 Å, half at 4.38 Å, all at 7.12 Å and half at 7.37 Å", "energy_meV_per_magnetic_atom": -44}, {"order": "parallel spins", "energy_meV_per_magnetic_atom": 0}, {"order": "spins opposed in none of the Pa–Pa pairs at 4.14 Å, none at 4.38 Å, none at 7.12 Å and all at 7.37 Å", "energy_meV_per_magnetic_atom": 0.3}]}, "structure": {"cell": {"a": 18.183, "b": 4.248, "c": 8.671, "beta": 99.93}, "sites": [["Na", "2a", 0, 0, 0], ["Na", "4i", 0.3466, 0, 0.6623], ["Tl", "2c", 0, 0, 0.5], ["Pa", "4i", 0.3359, 0, 0.1676], ["Se", "4i", 0.1714, 0, 0.0708], ["Se", "4i", 0.1787, 0, 0.6164], ["Se", "4i", 0.4873, 0, 0.224]], "relaxed_in": "r²SCAN+rVV10", "starting_structure": "a calculated one from the Alexandria database"}, "ground_state": {"method": "r²SCAN+rVV10", "program": "dft", "energy_above_hull_meV_per_atom": 60}, "notes_on_the_results": {"notes": ["By their coarse meshes of k-points, the list's energies can be several meV off.", "Spins are opposed in all of the Pa–Pa pairs at 4.25 Å and in half at 4.42 Å. The spins form (110) layers 1.4 to 2.8 Å apart, two up and two down.", "This is the lowest state found from 11 collinear starts. The list's distances and energies, per Pa, are from rougher runs with fewer k-points, on the structure relaxed from parallel spins. With the two compared states relaxed and with the full k-points, this state lies 72 meV per Pa below parallel spins. The list leaves out further states, from +0.5 up. In the list, the states at 0 and +0.3 are metals.", "The ground state's band edges weren't searched for again with spin–orbit coupling, so its gap with that may be too wide."]}}